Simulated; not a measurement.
{"formula": "MnGa", "space_group": "P4/mmm", "property": "surface energy and work function", "of": {"face": "(1 0 1)", "termination": "MnGa, with MnGa at 2.21 Å beneath it as cut"}, "method": {"name": "r²SCAN on a slab", "program": "dft", "known_error": "In our r²SCAN tests on four faces of Fe and Ni, work functions were 0.25 to 1.0 eV too low, and Fe's mean surface energy matched measurement; other magnets' are untested."}, "notes": ["The slab was started in the crystal's magnetic order, and no other was tried at the face.", "The surface stress is rough: in our test on one face of a metal, it went from 0.8 to 1.9 N/m with the mesh and the thickness.", "The moments are sizes, for each element's outermost atoms, however deep those lie. Each is within a sphere whose radius is about 0.4 of its atom's shortest bond, so a change in that bond at the face changes the value by that alone.", "The cut breaks 31.3 Mn–Ga (2.68 Å), 7.8 Ga–Ga (2.78 Å) and 7.8 Mn–Mn (2.78 Å) bonds per nm², for the two new faces together.", "The slab is bare and stoichiometric. A learned potential (PET-OMat) chose its cut and starting positions, from which r²SCAN relaxed it. A reconstruction may have been missed, and no other thickness was tried.", "The remaining notes are on the crystal's structure and ground state.", "r²SCAN can give a metal moments that are too large, or that the real one lacks, and can choose the wrong order.", "r²SCAN's large moments on Mn made several metals' volumes over 5% too large in our tests."], "caution": "The crystal's structure or ground state is in some doubt; see the notes after the results.", "values": {"surface_energy_J_per_m2": 1.14, "work_function_eV": 4.54, "tensile_surface_stress_averaged_over_directions_N_per_m": 1.4, "outer_atoms_move_out_from_slab_middle_A": {"Ga": 0.19, "Mn": 0.04}, "moment_within_spheres_of_topmost_atoms_μB": {"Mn": 3.92}, "their_moment_within_spheres_in_the_crystal_μB": {"Mn": 3.44}}, "structure": {"cell": {"a": 2.78, "c": 3.654}, "sites": [["Mn", "1a", 0, 0, 0], ["Ga", "1d", 0.5, 0.5, 0.5]], "relaxed_in": "r²SCAN", "starting_structure": "a calculated one from the Materials Project", "slab": {"atoms": 20, "thickness_A": 11.1, "surface_cell": {"a": 2.78, "b": 9.18, "gamma": 90.0}}}, "ground_state": {"method": "r²SCAN", "program": "dft", "energy_above_hull_meV_per_atom": 0, "magnetic_order": "antiferromagnetic"}, "notes_on_the_results": {"notes": ["The remaining notes are on the crystal's structure and ground state.", "Against the structure on which the magnetic orders were first compared, the lowest one's relaxation strains the crystal by up to 3.6%."]}, "run_times": {"this_property": ["The learned potential PET-OMat, first guess at the structure, which DFT may not use (4 atoms): 9 s on 4 vCPUs (AMD EPYC).", "The learned potential PET-OMat, screening and relaxations of candidate slabs, 3 runs (at most 96 atoms): from 18 s (1 face) to 73 s (12 faces) on 16 vCPUs (Intel Xeon), summing to 1.9 min.", "r²SCAN relaxation in a fixed cell, 5 runs (spin-polarised, cell with vacuum): from 44 s (8 atoms, 169 k-points, 4 steps) to 2.5 min (16 atoms, 65 k-points, 5 steps) on 16 vCPUs (AMD EPYC), summing to 7.1 min.", "r²SCAN single point, 4 runs (spin-polarised, cell with vacuum): from 57 s to 87 s (both of those: 16 atoms, 160 k-points) on 16 vCPUs (AMD EPYC), summing to 4.7 min.", "r²SCAN single point, 4 runs (spin-polarised): from 48 s (4 atoms, 3,600 k-points) to 2.8 min (8 atoms, 400 k-points, cell with vacuum) on 4 vCPUs (Intel Xeon), summing to 6.1 min.", "Together these used 4.1 vCPU-hours.", "These runs were for 5 cuts of its faces together."]}}